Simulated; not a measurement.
{"formula": "Cs2UF8", "space_group": "Imm2", "property": "band gap", "method": {"name": "HSE06, without phonons or spin–orbit coupling, but for the values that name the coupling", "program": "dft", "known_error": "In our three tests on gaps that end in an empty f level, HSE06 without spin–orbit coupling lay 0 to 1.1 eV above the measured optical gap."}, "notes": ["HSE06's band edges were sought on its k-mesh, at points where the ground state's bands lie at or near their edges, and where its own levels pointed to a narrower gap. So a place that symmetry doesn't fix is usually taken from those bands, and is only rough.", "The change that spin–orbit coupling makes to the gap is from HSE06 made self-consistent with it.", "Coordinates of k are in the reciprocal axes of the conventional cell.", "The remaining notes are on the crystal's structure and ground state.", "In our tests against measurement, r²SCAN bound uranium's fluorides and chlorides too strongly, by 0.06 to 0.24 eV per atom, and most at its highest valences."], "caution": "The crystal's structure or ground state is in some doubt; see the notes after the results.", "values": {"band_gap_eV": 4.63, "gap_type": "indirect, but nearly direct", "valence_top_at": "near k = (0.27, 0, 0)", "conduction_bottom_at": "zone-boundary point k = (0, 1, 0)", "least_direct_gap_eV": 4.65, "least_direct_gap_at": "near k = (0.27, 0, 0)", "band_gap_with_spin_orbit_eV": 4.09, "gap_type_with_spin_orbit": "direct, or nearly so", "least_direct_gap_with_spin_orbit_eV": 4.09}, "structure": {"cell": {"a": 6.333, "b": 13.116, "c": 5.295}, "sites": [["Cs", "4d", 0, 0.3173, 0], ["U", "2a", 0, 0, 0.1441], ["F", "4c", 0.2655, 0, 0.3812], ["F", "4d", 0, 0.1414, 0.3572], ["F", "8e", 0.202, 0.0975, 0.9343]], "relaxed_in": "r²SCAN", "starting_structure": "a guess, made by putting other elements into another crystal's structure, and relaxing or resizing it with learned potentials"}, "ground_state": {"method": "r²SCAN", "program": "dft", "energy_above_hull_meV_per_atom": 0, "band_gap_eV": 3.26, "band_gap_with_spin_orbit_eV": 2.73, "magnetic_order": "none"}, "notes_on_the_results": {"notes": ["The remaining notes are on the crystal's structure and ground state.", "The crystal's relaxation moved far from the starting structure."]}, "run_times": {"this_property": ["HSE06 single point with band energies, 2 runs (11 atoms): 62 s (16 k-points, bands at 3 k-points) and 83 s (32 k-points, bands at 4 k-points) on 16 vCPUs (Intel Xeon).", "HSE06+SOC single point with band energies (11 atoms, 16 k-points, bands at 3 k-points): 4.1 min on 16 vCPUs (Intel Xeon).", "Together these used 1.7 vCPU-hours."]}}